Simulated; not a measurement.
{"film": "amorphous In–Ga–Zn oxide (In:Ga:Zn = 1:3:2)", "defect": "one added H", "method": "Plane-wave PAW DFT in VASP 6.6.1, with the potentials In_d, Ga_d_GW, Zn, O and H, at 450 eV, in a periodic amorphous cell of about 72 metal atoms, made self-consistent at the one k-point (¼, ¼, ¼). Each run begins with a rough one in PBEsol, which in a charged cell gives a BRMIX warning, as it starts from neutral atoms. Every run is a single point at a structure that r²SCAN relaxed in our DFT code, in a cell that a learned potential had quenched. A defect's structure is a minimum from a search about one site. It needn't be the lowest there, nor its charge the stable one. The cell has one defect for about 100 O, and a uniform background cancels any charge. Its O are matched to the perfect film's by the least movement, which also names any vacant site, and a distance from the defect is from the nearest of that site and its H. r²SCAN and LAK are meta-GGAs, and HSE06 is a screened hybrid. A shift is a core electron's binding energy, as XPS sees it, less its element's mean in the perfect cell. An initial-state shift has no hole, and is that of the depth of r²SCAN's 1s level, for the metals too. A shift with the hole comes from the cost in total energy of taking an electron from one atom's O 1s, In 3d, Ga 2p or Zn 2p shell and out of the cell, while the valence electrons relax, without spin, and the atoms and the other core electrons are held. That cost less the 1s level's depth is set against its mean over eight O, or two atoms of that metal, drawn at random from the perfect cell, and the difference is added to the initial-state shift. A defect's cell is aligned with the perfect one on the levels of the half of the atoms that lie furthest from the defect. The atoms described are any hydroxyl's O, the nearest metal to any H on metal and, where electrons are trapped, the nearby metal or pair of metals whose spheres gain most s electrons in r²SCAN. Beside an H, those must also match the metals that hold the electrons in our DFT code. If that leaves no O or no metal, the most changed one is added, which is that within 4 Å whose 1s level the defect moves most, up or down. In, Ga and Zn count as bonded to O within 2.65, 2.35 and 2.5 Å, and to H within 2.45, 2.2 and 2.25, and H to O within 1.3.", "film's_making": "The film is modelled by 8 cubic, periodic and stoichiometric cells of 168 atoms, with no surface and no hydrogen of their own. A learned potential cooled each from a melt, at 10 K/ps from 1,900 to 700 K, at no pressure. r²SCAN relaxed the cells to zero pressure, though a cube keeps a shear stress of about 1 GPa, and aged them: it put a vacancy (neutral, and +2) or a proton at each O, or a hydride beside each metal atom, relaxed, undid that and relaxed again, and kept any form that was over 0.04 eV lower with no O–O or metal–metal bond. A wider search can still find lower ones. A sputtered or ALD film isn't made so, and its structure may differ.", "known_errors": "An initial-state shift can have the wrong sign beside a defect: in our first 450 or so defects, r²SCAN's hole added 0.4 to 1.0 eV at a hydroxyl, and took 0.3 to 1.0 eV from a metal with trapped electrons, 0.2 ± 0.1 from a hydride's metal and 0.1 ± 0.2 from an O beside a vacancy. Beside a charged defect that was alone, with no free carriers, the shifts would be roughly 0.2 eV higher for each positive charge and lower for each negative one, which can be 100% of them, and that isn't added. The few drawn atoms leave the zero of the shifts with a hole unsure by about 0.04 eV, or 8% of a shift of 0.5 eV. In five defects' cells, a cutoff of 600 eV or four k-points moved r²SCAN's shifts by at most 0.01 eV, or 2% of their mean size. Between gases, such shifts were within about 5% of those of PySCF with all electrons, though each metal had only two or three gases. No larger cell was tried, and no second code has repeated a film.", "lab_check": "Against hydroxyls' measured O 1s shifts in eight crystalline hydroxides and oxyhydroxides, r²SCAN's were 14% (0.16 eV) off on average, mostly too small, which passes our bar of 25%. LAK's and HSE06's were 12% off. In amorphous InGaZnO₄, ZnGa₂O₄ and ZnAl₂O₄, seven separations of O 1s from a metal's line, less the same in that metal's own oxide, were 92% (0.23 eV) off in r²SCAN, which misses that bar, though the sources themselves scatter by 0.1 to 0.3 eV. The shifts of metal–metal bonds in GaSe and InSe had the right sign and were 33% too small, but are too few for a test. No shift at a vacancy or a hydride was checked.", "series": "XPS shifts: added H atoms in amorphous In–Ga–Zn oxide (In:Ga:Zn = 1:3:2)", "cell": {"name": "cell 1, site 112", "atoms_with_no_defect": "In12 Ga36 Zn24 O96", "side_Å": 12.82, "film's_density_g/cm³": 5.48}, "charge": "−1", "hydrogen_is": "a hydroxyl", "atoms_within_4_Å_of_the_defect_or_described_below,_by_their_numbers_in_this_cell,_xyz_in_Å": "H 168: 0.00 0.00 0.00; O 95: 0.59 -0.71 0.30; O 147: -1.96 0.55 -1.04; Zn 68: -0.25 -1.48 2.10; O 112: -1.76 -0.17 1.93; In 0: 0.69 -2.06 -1.48; In 1: 2.50 0.51 0.77; O 106: 2.13 1.62 -0.88; O 90: 0.63 -0.55 -2.83; Ga 26: -2.82 0.63 0.61; Ga 44: -2.29 -1.02 -1.89; O 148: -1.52 -2.56 -1.16; Zn 58: 2.18 0.58 -2.47; O 151: 0.54 3.02 1.34; O 83: 2.05 0.76 2.78; O 125: 1.45 -3.43 -0.20; O 73: -2.66 2.49 0.88; Zn 59: 1.71 3.45 -0.33; O 152: 1.34 -2.12 2.95; Zn 64: -2.54 2.24 -2.02; Ga 38: -1.22 3.45 1.50; O 113: -1.41 -3.18 1.97; O 144: 3.70 -1.23 0.88; Ga 47: -5.18 0.26 0.90", "about_this_form": ["The perfect film here is a lower form of the cell, to which the search for this defect led, though the drawn atoms are the first form's.", "Its H is bonded as at charge +1, and metals nearby trap the two further electrons. Except in Ga-rich films with no In, such forms nearly always lie over their site's form at +1 in HSE06, even with the Fermi level at the conduction edge."], "atoms": [{"line": "O 1s of atom 95", "is": "a hydroxyl's O", "neighbours_(and_how_many_O_each_metal_has)": "Zn at 2.13 Å (4 O), In at 2.24 Å (5 O), In at 2.31 Å (5 O); H at 0.974 Å", "from_the_defect_Å": 0.97, "in_the_perfect_film": "Ga at 1.95 Å (4 O), In at 2.14 Å (4 O), Zn at 2.20 Å (4 O), In at 2.30 Å (5 O)", "moved_from_there_Å": 0.38, "initial-state_shift_in_r²SCAN_eV": 0.7, "of_which_the_change_from_the_perfect_film_eV": 0.32, "shift_with_the_hole_eV": {"r²SCAN": 1.26, "LAK": 1.37, "HSE06": 1.27}}, {"line": "Ga 2p of atom 47", "is": "a metal with a share of the trapped electrons", "neighbours": "O at 1.85, 1.88 and 1.98 Å; nearest metal Ga at 2.40 Å", "from_the_defect_Å": 5.26, "in_the_perfect_film": "O at 1.81, 1.84, 1.92 and 1.93 Å; nearest metal Zn at 2.93 Å", "moved_from_there_Å": 0.99, "s_electrons_gained_in_r²SCAN": 0.11, "initial-state_shift_in_r²SCAN_eV": -0.07, "of_which_the_change_from_the_perfect_film_eV": -0.21, "shift_with_the_hole_eV": {"r²SCAN": -0.51, "LAK": -0.53, "HSE06": -0.55}}, {"line": "Ga 2p of atom 26", "is": "a metal with a share of the trapped electrons", "neighbours": "O at 1.86, 1.87 and 1.89 Å; nearest metal Ga at 2.40 Å", "from_the_defect_Å": 2.95, "in_the_perfect_film": "O at 1.82, 1.82, 1.84 and 1.95 Å; nearest metal Zn at 2.97 Å", "moved_from_there_Å": 1.48, "s_electrons_gained_in_r²SCAN": 0.1, "initial-state_shift_in_r²SCAN_eV": -0.19, "of_which_the_change_from_the_perfect_film_eV": -0.19, "shift_with_the_hole_eV": {"r²SCAN": -0.59, "LAK": -0.64, "HSE06": -0.65}}], "other_atoms_within_4_Å": {"columns": "the atom (and its neighbours), its distance from the defect in Å, its initial-state shift in r²SCAN, and the change in that from the perfect film, in eV", "rows": ["O 147 (Ga2Zn) 2.28 0.29 0.19", "Zn 68 (4 O) 2.58 0.07 -0.11", "O 112 (Ga2Zn) 2.61 -0.10 0.07", "In 0 (5 O) 2.63 0.09 -0.09", "In 1 (5 O, was 4 O) 2.66 -0.52 -0.43", "O 106 (InZn2) 2.82 -0.82 -0.38", "O 90 (InGaZn) 2.95 -0.76 0.03", "Ga 44 (4 O) 3.14 0.12 0.12", "O 148 (InGa2) 3.19 0.77 -0.06", "Zn 58 (4 O) 3.35 -0.59 0.01", "O 151 (GaZn2) 3.35 -0.22 -0.11", "O 83 (In2Zn2) 3.54 -0.70 -0.40", "O 125 (InGaZn) 3.73 0.00 -0.14", "O 73 (Ga2Zn) 3.75 -0.09 0.14", "Zn 59 (4 O) 3.86 -0.40 -0.23", "O 152 (InZn2) 3.87 -0.46 -0.29", "Zn 64 (4 O) 3.94 -0.07 0.16", "Ga 38 (4 O) 3.95 0.09 0.01", "O 113 (Ga2Zn) 3.99 0.08 -0.04", "O 144 (InZn3) 4.00 0.03 -0.15"]}, "initial-state_shifts_in_r²SCAN_of_the_cell's_95_O_other_than_a_hydroxyl's": {"mean_change_from_the_perfect_film_of_the_12_within_4_Å_eV": -0.1, "greatest_eV": {"here": 0.81, "at_the_same_sites_in_the_perfect_film": 0.84}, "number_over_+0.8_eV": {"here": 1, "at_the_same_sites_in_the_perfect_film": 3}}, "rough_addition_to_the_shifts_beside_the_defect_if_it_were_alone,_with_no_background_or_free_carriers,_as_a_point_charge_in_the_film's_calculated_static_permittivity_eV": -0.24, "mean_seconds_for_one_hole_on_16_vCPUs,_with_the_last_two_starting_from_r²SCAN's_orbitals": {"the start in PBEsol": 378, "r²SCAN": 562, "LAK": 478, "HSE06": 2914}, "run_times": ["r²SCAN ground state, with core levels and field gradients, in VASP, 2 runs (168 to 169 atoms): 760 to 838 s each on 16 vCPUs (AMD EPYC, Intel Xeon).", "single points with a core hole in r²SCAN, then LAK, then HSE06, in VASP, 3 runs (169 atoms): 3,772 to 5,074 s each on 16 vCPUs (AMD EPYC, Intel Xeon).", "LAK ground state, with core levels and field gradients, in VASP (169 atoms): 1,008 s on 16 vCPUs (AMD EPYC).", "HSE06 ground state, with core levels and field gradients, in VASP (169 atoms): 3,633 s on 16 vCPUs (Intel Xeon)."]}